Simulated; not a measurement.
{"formula": "TlSrI3", "space_group": "Cmcm", "property": "spin–orbit splittings at the band edges", "method": {"name": "r²SCAN with spin–orbit coupling", "program": "dft", "known_error": "In our tests on 11 semiconductors with no atom heavier than tellurium, r²SCAN's split-off energies were typically 5% under the measured ones (in Carrier and Wei, arXiv:cond-mat/0403409), while its gaps are usually too narrow, and its spin splittings have had only one test against measurement (Sakano et al., arXiv:1205.3005)."}, "notes": ["The bands, and so the gap, were made self-consistent with spin–orbit coupling, with no atom moved.", "The crystal has an inversion, which with time reversal keeps every level twofold, so no band's spins are split.", "Coordinates of k are in the reciprocal axes of the conventional cell.", "The remaining notes are on the crystal's structure and ground state.", "Without spin–orbit coupling, the gap in r²SCAN+rVV10 of a halide of Tl or Pb is typically about 10% too narrow.", "With spin–orbit coupling a gap in r²SCAN+rVV10 is usually too narrow, so it needn't be nearer the real one than the gap without."], "caution": "The crystal's structure or ground state is in some doubt; see the notes after the results.", "values": {"r²SCAN_gap_without_the_coupling_eV": 3.74, "r²SCAN_gap_with_the_coupling_eV": 3.29, "valence_top_at": "near k = (0.06, 0, 0.5)", "conduction_bottom_at": "zone-boundary point k = (0, 1, 0)", "valence_spin_splitting_meV": 0, "valence_spin_splitting_coefficient_α_eV_Å": 0, "conduction_spin_splitting_meV": 0, "conduction_spin_splitting_coefficient_α_eV_Å": 0}, "structure": {"cell": {"a": 4.698, "b": 15.104, "c": 11.87}, "sites": [["Tl", "4c", 0, 0.2494, 0.25], ["Sr", "4a", 0, 0, 0], ["I", "4c", 0, 0.9158, 0.25], ["I", "8f", 0, 0.3569, 0.5603]], "relaxed_in": "r²SCAN+rVV10", "starting_structure": "a calculated one, made by putting other elements into a structure from the Materials Project or the Crystallography Open Database and relaxing it with the learned potential PET-OMat"}, "ground_state": {"method": "r²SCAN+rVV10", "program": "dft", "energy_above_hull_meV_per_atom": 11, "magnetic_order": "none"}, "notes_on_the_results": {"notes": ["Without the coupling, neither edge is a threefold level that lies clear of the other bands, so no split-off energy is given.", "The remaining notes are on the crystal's structure and ground state.", "Learned potentials relaxed some other structures of this formula and put them higher, and DFT didn't calculate them, so one may still be lower."]}, "run_times": {"this_property": ["r²SCAN single point, 2 runs (10 atoms): 16 s (24 k-points) and 25 s (96 k-points) on 4 vCPUs (Intel Xeon).", "r²SCAN single point with band energies, 3 runs (10 atoms, 24 k-points): from 22 s (bands at 15 k-points) to 41 s (bands at 49 k-points) on 4 vCPUs (Intel Xeon), summing to 85 s.", "r²SCAN+SOC single point with band energies (10 atoms, 24 k-points, with a search for the band edges over many further k-points): 23 s on 16 vCPUs (Intel Xeon).", "Together these used 15 vCPU-minutes."]}}